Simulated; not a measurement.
{"formula": "Y2Mo2O7", "space_group": "I4_1/a", "property": "effective masses", "method": {"name": "r²SCAN+U without spin–orbit coupling or phonons, as the bare bands' conductivity masses, averaged over each edge's carriers at 300 K", "program": "The DFT code and BoltzTraP2 26.3.1", "known_error": "We have no test on magnets, whose masses depend strongly on the functional and the U."}, "notes": ["A carrier's mass is the harmonic mean over directions.", "The distance to the next band is the least at one k-point, among the states within 0.1 eV of the edge.", "A density-of-states mass is that of one band with both spins which would hold as many carriers.", "The moments are held in their order, which a real crystal may have lost at 300 K. Another order, even of nearly the same energy, can halve or double a heavy mass.", "These masses can depend strongly on the U, and with the same U two codes differed by a quarter in one of our tests. Real carriers in such a crystal may hop as small polarons, which are left out.", "Coordinates of k are in the reciprocal axes of the conventional cell.", "The remaining notes are on the crystal's structure and ground state.", "The gap in r²SCAN+U may be too narrow, but a U on Mo or W can also open a gap in a crystal that is really a metal.", "r²SCAN+U can choose the wrong magnetic order, or give one to a crystal that really has none.", "With a U, an order of the d orbitals can distort a crystal far more than it really does."], "structure": {"origin_choice": 2, "cell": {"a": 7.288, "c": 10.278}, "sites": [["Y", "8c", 0, 0, 0], ["Mo", "8d", 0, 0, 0.5], ["O", "4a", 0, 0.25, 0.125], ["O", "8e", 0, 0.25, 0.413], ["O", "16f", 0.2102, 0.0337, 0.6334]], "relaxed_in": "r²SCAN+U (U = 2.7 eV on Mo)", "starting_structure": "a measured one from the Crystallography Open Database"}, "values": {"electron_mass_mₑ": 1.8, "electron_masses_by_direction_mₑ": {"in the ab plane": 1.6, "along c": 2.6}, "electron_density_of_states_mass_mₑ": 1.1, "effective_density_of_conduction_states_at_300_K_per_cm3": 3.1e+19, "conduction_bottom_at": "Γ", "distance_to_the_next_conduction_band_of_its_spin_eV": 0.4, "distance_to_the_conduction_bottom_of_the_other_spin_eV": 1.27, "hole_mass_mₑ": 1.9, "hole_masses_by_direction_mₑ": {"in the ab plane": 1.5, "along c": 4.9}, "hole_density_of_states_mass_mₑ": 3.7, "effective_density_of_valence_states_at_300_K_per_cm3": 1.8e+20, "valence_top_at": "near k = (0.67, 0.28, 0)", "distance_to_the_next_valence_band_of_its_spin_eV": 0.04, "distance_to_the_valence_top_of_the_other_spin_eV": 1.97}, "ground_state": {"method": "r²SCAN+U", "program": "dft", "energy_above_hull_meV_per_atom": 0, "magnetic_order": "ferromagnetic"}, "notes_on_the_results": {"notes": ["The remaining notes are on the crystal's structure and ground state.", "The crystal's relaxation began in space group Fd-3m with 22 atoms in the primitive cell, and didn't keep that symmetry."]}, "run_times": {"this_property": ["r²SCAN+U single point with band energies, 7 runs (22 atoms, 6×6×6 k-mesh, spin-polarised): from 19 s (bands at 1 k-point) to 2.1 min (bands at 320 k-points) on 16 vCPUs, summing to 6.3 min.", "BoltzTraP2, band interpolation and Boltzmann transport (22 atoms, 6 bands, 520 irreducible k-points): 17 s on 4 vCPUs (AMD EPYC).", "Together these used 1.7 vCPU-hours."]}}